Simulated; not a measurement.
{"formula": "Ba3V2Se8", "space_group": "R-3m", "property": "Seebeck coefficient against doping and temperature", "of": {"carriers": "holes"}, "method": {"name": "Boltzmann equation at a constant relaxation time, on r²SCAN's bands with spin–orbit coupling and without rVV10", "program": "The DFT code and BoltzTraP2 26.3.1", "known_error": "In our tests on 18 doped crystals with gaps under 1 eV in r²SCAN, it missed 76 measured coefficients by 24 μV/K in the median, and nine in ten by under 100. Our checks add no k-points between the lines that a note describes, so a value can occasionally be off by several times what they show, above all where many bands cross near an edge, as in a supercell."}, "notes": ["Each mass is that of one parabolic band with as many holes and the same conductivity or Seebeck coefficient. Those are of the holes alone, and count the undoped crystal's own among them.", "While one sign of carrier conducts, the coefficient depends on how the relaxation time changes with energy, and not on its length. The second set of values has scattering in proportion to the density of states, which in doped crystals missed measurements by more, nearly always falling short, and sometimes had the wrong sign.", "Doping only moves the Fermi level in the static crystal's bands, which is crude at 10²¹ per cm³. Phonon drag and polarons are left out, and whether the crystal can be so doped or so heated isn't calculated."], "caution": "Some of these results are doubtful; see the notes after them.", "values": {"net_doping_per_cm3": [1e+18, 1e+19, 1e+20, 1e+21], "seebeck_coefficient_microvolt_per_K": {"300 K": [485, 287, 99, 56], "600 K": [569, 372, 187, 95], "900 K": [513, 444, 259, 124]}, "seebeck_coefficient_with_scattering_by_density_of_states_microvolt_per_K": {"300 K": [470, 271, 75, -7], "600 K": [521, 323, 124, -4], "900 K": [512, 367, 172, 19]}, "seebeck_coefficient_by_axis_microvolt_per_K": {"a": {"300 K": [485, 286, 97, 47], "600 K": [562, 364, 177, 84], "900 K": [525, 432, 246, 115]}, "c": {"300 K": [null, null, null, 96], "600 K": [832, 634, 413, 144], "900 K": [392, 592, 399, 164]}}, "conductivity_over_relaxation_time_1e18_per_ohm_m_s": {"300 K": [0.052, 0.52, 4.7, 26], "600 K": [0.043, 0.43, 3.9, 25], "900 K": [0.062, 0.34, 3.2, 22]}, "conductivity_over_relaxation_time_by_axis_1e18_per_ohm_m_s": {"a": {"300 K": [0.078, 0.78, 7.0, 31], "600 K": [0.063, 0.62, 5.6, 30], "900 K": [0.084, 0.47, 4.3, 27]}, "c": {"300 K": [null, null, null, 15], "600 K": [0.0034, 0.035, 0.49, 14], "900 K": [0.016, 0.075, 0.82, 12]}}, "undoped_seebeck_coefficient_microvolt_per_K": {"600 K": 603, "900 K": 447}, "undoped_seebeck_coefficient_with_scattering_by_density_of_states_microvolt_per_K": {"600 K": 812, "900 K": 538}, "undoped_seebeck_coefficient_by_axis_microvolt_per_K": {"a": {"600 K": 678, "900 K": 485}, "c": {"600 K": -366, "900 K": 133}}, "undoped_conductivity_over_relaxation_time_1e18_per_ohm_m_s": {"600 K": 0.0013, "900 K": 0.043}, "undoped_conductivity_over_relaxation_time_by_axis_1e18_per_ohm_m_s": {"a": {"600 K": 0.0018, "900 K": 0.058}, "c": {"600 K": 0.00028, "900 K": 0.014}}, "undoped_carriers_of_each_sign_per_cm3": {"600 K": 2.6e+16, "900 K": 1.1e+18}, "fermi_level_below_the_valence_band_top_eV": {"300 K": [-0.09, -0.03, 0.06, 0.27], "600 K": [-0.23, -0.11, 0.03, 0.24], "900 K": [-0.36, -0.22, -0.03, 0.21]}, "conductivity_mass_in_electron_masses": {"300 K": [0.54, 0.54, 0.6, 1.1], "600 K": [0.65, 0.66, 0.72, 1.1], "900 K": [0.84, 0.84, 0.89, 1.3]}, "seebeck_mass_in_electron_masses": {"300 K": [0.94, 0.92, 0.77, 1.9], "600 K": [0.9, 0.9, 0.92, 1.7], "900 K": [1.1, 1.1, 1.1, 1.6]}, "highest_power_factor_over_relaxation_time_1e10_W_per_m_K2_s": {"300 K": 8.1, "600 K": 22, "900 K": 34}, "doping_at_that_power_factor_per_cm3": {"300 K": 1e+21, "600 K": 1e+21, "900 K": 9e+20}, "seebeck_coefficient_at_that_power_factor_microvolt_per_K": {"300 K": 56, "600 K": 95, "900 K": 127}, "with_a_coefficient_of_at_least_100_microvolt_per_K": {"highest_power_factor_over_relaxation_time_1e10_W_per_m_K2_s": {"300 K": 5.8, "600 K": 21}, "doping_at_that_power_factor_per_cm3": {"300 K": 4e+19, "600 K": 8e+20}, "seebeck_coefficient_at_that_power_factor_microvolt_per_K": {"300 K": 173, "600 K": 100}}, "gap_of_these_bands_eV": 0.97}, "structure": {"cell": {"a": 6.942, "c": 27.347}, "sites": [["Ba", "3a", 0, 0, 0], ["Ba", "6c", 0, 0, 0.2099], ["V", "6c", 0, 0, 0.4075], ["Se", "6c", 0, 0, 0.3251], ["Se", "18h", 0.1595, 0.8405, 0.1052]], "relaxed_in": "r²SCAN+rVV10", "starting_structure": "a calculated one from the Open Quantum Materials Database"}, "ground_state": {"method": "r²SCAN+rVV10", "program": "dft", "energy_above_hull_meV_per_atom": 14, "magnetic_order": "none"}, "notes_on_the_results": {"notes": ["The undoped crystal's own electrons and holes change the coefficient by 10 μV/K or more up to 10¹⁸ per cm³ at 900 K, and the second set's often at heavier doping and lower temperature too. Those values hang on the gap, and on giving electrons and holes the same relaxation time. r²SCAN usually makes a gap too narrow. HSE06 gives these bands a gap of 1.50 eV.", "The bands have a gap of 0.97 eV, against a gap of 0.98 eV without spin–orbit coupling.", "Within 0.3 eV of their top, the valence bands have maxima at the zone-boundary point k = (0, 0, 1.5) (one valley) and at the zone-boundary point k = (0, 0, 1.5) (one valley, 0.15 eV lower). Here k is in the reciprocal axes of the conventional cell. Valleys with a barrier of under 15 meV between them count as one. Where two bands cross, the interpolation can make the crossing look like a valley.", "The sums count the calculated bands' states within 1.2 eV of the band edges, with BoltzTraP2's limit on the Fermi function's argument (fd._FD_XMAX) set to 60. For the second set, our script finds the mean squared velocity at each energy in bins of 0.005 meV, on up to eight randomly shifted k-meshes.", "BoltzTraP2 interpolated the bands from 201 k-points that symmetry leaves distinct, and misses further points near the edges by about 1 meV. The crystal's lattice planes lie up to 9.1 Å apart, so each k-point near a band edge was put on a line of 12 across the zone, at right angles to those planes. As a check, the sums were repeated with lines of half as many, and with a Fourier series that is smoother from one line to the next, each time with other random shifts. That changes the given tables of Seebeck coefficients and conductivities by 5% or less, with a coefficient's size taken as at least 86 μV/K and at most 500. Any that it changes by over 5%, or doesn't give, is null, as is an axis's coefficient wherever its conductivity is. So is any mass or power factor that rests on one, or itself changes by over 10%, or whose best doping isn't settled.", "The undoped values hang on the gap, and the coefficient above all on the assumption that electrons and holes have the same relaxation time. At 600 K they hold only for a perfect crystal, since a real one's defects can outnumber so few carriers. At 300 K so few carriers cross the gap that they aren't given.", "The values without an axis are for grains of all orientations side by side. It can conduct under 5% as well along c as it does at best, so the coefficient there is of little use, and a few carriers of the other sign can set it.", "The highest power factor is sought among the dopings of 10¹⁷ to 10²¹ per cm³ that give the coefficient the carriers' own sign, and leave the Fermi level within 0.5 eV of the gap. At 300 and 600 K it is still rising at one of those limits. At 300 and 600 K its coefficient is under 100 μV/K in size, so the carriers' own conduction of heat would leave a poor thermoelectric.", "The remaining notes are on the crystal's structure and ground state.", "At its size, the gap in r²SCAN+rVV10 is typically 20 to 40% too narrow, by our tests, and can be under half the real one."]}, "run_times": {"this_property": ["r²SCAN single point, 2 runs (13 atoms): 9 s (25 k-points) and 16 s (108 k-points) on 4 vCPUs (AMD EPYC).", "r²SCAN single point with band energies, 3 runs (13 atoms, 25 k-points): from 11 s (bands at 7 k-points) to 22 s (bands at 40 k-points) on 4 vCPUs (AMD EPYC), summing to 54 s.", "r²SCAN+SOC single point with band energies, 3 runs (13 atoms, 25 k-points): from 14 s (bands at 15 k-points) to 72 s (bands at 101 k-points) on 16 vCPUs, summing to 1.8 min.", "r²SCAN+SOC single point with band energies (13 atoms, 25 k-points, bands at 111 k-points): 5.7 min on 16 vCPUs (Intel Xeon).", "BoltzTraP2, band interpolation and Boltzmann transport, 3 runs (13 atoms, 14 bands): from 12 s to 17 s (both of those: 201 irreducible k-points) on 4 vCPUs (AMD EPYC), summing to 44 s.", "BoltzTraP2, band interpolation and search for valleys (13 atoms, 14 bands, 96 irreducible k-points): 2 s on 4 vCPUs (Intel Xeon).", "Together these used 2.1 vCPU-hours."]}}